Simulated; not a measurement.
{"step": "Pt(CH3)2(CO)2* → Pt(CH3)2(CO)* + CO*", "covered_by": "Cl*, 9 in the cell, or 5.7 a nm²", "face": "PtSi(011)", "about": "Part of a network of reactions for the thermal atomic layer deposition of PtSi on itself. The slab was cut from the crystal at rev-vdW-DF2's lattice (a = 5.657, b = 3.626, c = 5.967 Å), and is 8.2 Å thick, with its lowest 50% of atoms held and Si outermost. In rev-vdW-DF2 it had the lowest surface energy of 37 endings of 9 low-index faces that aren't polar, each in its smallest cell, at chemical potentials midway between those of the film's equilibria with its two neighbouring solids. In rev-vdW-DF2's tests of this slab with Cl, CO and an adatom, a finer k-mesh than the energies' moved an energy of adsorption by up to 0.02 eV (1.4%), and more held layers by 0.11 eV (9.7%), where the percentages are of those energies' mean size.", "method": "Plane-wave PAW DFT in our DFT code. rev-vdW-DF2 made the structures and vibrations, from starts that learned potentials proposed, and r²SCAN+rVV10, optB88-vdW and RPBE are single points on those structures. optB88-vdW is close kin to rev-vdW-DF2, so their agreement shows little. RPBE has no dispersion, so it binds large fragments too weakly, to the slab and to each other. A star marks what is adsorbed. Energies are electronic, with no zero-point energy unless they say so. PET-MAD ran with D3 dispersion. The slab is Pt48Si48, with its lowest 48 atoms held, in a cell of 1.58 nm² by 27.5 Å, with a dipole correction. Its k-mesh is 2×2 shifted for structures and 2×2 shifted for energies, which are extrapolated from a Gaussian smearing of 0.2 eV. Each energy had a search for lower electronic states. rev-vdW-DF2's also tested for a magnet, and the other methods have spin only where it found one. In a bond or a structure the slab's atoms are marked (s) and the layer's (l), and z is from the slab's highest atom under the layer alone. Atoms count as bonded within 1.22 times the sum of their covalent radii plus 0.1 Å, and hollows of different stacking aren't told apart. Wavenumbers are with the slab held still, so by the reduced mass the stretch of a bond to one of its atoms is too low, by up to about half where that atom is much the lighter. The layer is held still too, so the stretch of a heavy atom's bond to one of its light atoms can be several times too low. The layer's copies are spectators, and whatever the equation names is added to them. Every structure has that same count, which stay whole on the slab but are arranged anew, and its energy is taken against the layer alone, as its own search arranged it, which needn't be the lowest way. What is added can squeeze the spectators into the rest of a small cell, which can cost more than on a wide face at this coverage. Only a metal atom that is added, bare or in a complex, may bond to spectators, and not if one of its ligands is their like. Any other bond to one counts as another species, and so as another step. Whether such a layer would form, or last at a process's temperature, isn't tested here. Each reactant and product is at its lowest found, in a cell of its own with the whole layer. But Pt(CH3)2(CO)2* was sought by landing the free molecule, so a lower form may lie behind a barrier. A path may pass through such a form, and the values still count from the given one.", "the_layer_alone_in_rev-vdW-DF2": {"copies_by_their_bonds": {"Cl to 1 Si": 8, "Cl to 1 Pt and 1 Si": 1}}, "search": "The learned potential PET-MAD began 18 scans and 40 guesses with the bonds half made, tried tops in 112 further arrangements of the spectators, and refined the lowest. DFT tried 2 of its lowest paths, and a lower one may exist. Moves between sites, of the spectators too, are taken to be faster than the step.", "known_errors": ["Against 15 barriers of small molecules on Ru, Rh, Ir and NiAl, derived from measurements (three are those of functionals that match molecular beams, one of them RPBE), the mean absolute error was 0.41 eV (46% of the mean size) in rev-vdW-DF2, 0.50 (55%) in r²SCAN+rVV10, 0.35 (39%) in optB88-vdW and 0.16 (18%) in RPBE. On average rev-vdW-DF2 put the 7 from the gas 0.56 eV (77%) too low, the 5 splittings on the surface 0.29 eV (31%) too low and the 3 recombinations 0.28 eV (22%) too high. In rev-vdW-DF2, 29 differences between them of over 0.2 eV (0.87 on average) were 58% off, and 86% had the right sign. So rev-vdW-DF2 missed our pass mark (0.2 eV and 25%, with differences under 50% off and 85% right in sign). RPBE met it. Trends between faces are barely tested. No measured case had a halogen, a precursor or a large ligand, or was on Mo or a silicide.", "In all 26 whole reactions that were checked against tabulated enthalpies (of metal halides, carbonyls and RuO₄), all four methods put the way from the gaseous precursor to the film too far uphill, by a mean 1.6 to 1.9 eV a molecule (47% to 57% of the mean size). Their spread doesn't show this error, and how it's shared among the steps is unknown.", "That check is of clean faces. Among spectators only two values were checked, water's binding among O on Ru and CO's barrier to burning among O on Rh (with 0.44 of a layer, against the measured 0.5), and the mean absolute error was 0.18 eV (20% of the mean size) in rev-vdW-DF2, 0.33 (37%) in r²SCAN+rVV10, 0.18 (21%) in optB88-vdW and 0.27 (30%) in RPBE. These are too few for a pass.", "A lower arrangement may exist. A fragment that is no step's reactant has seldom had such a start.", "Of 161 random states and tops on covered faces, a search twice as long from another seed found one lower by over 0.1 eV for 29 (18%), by 1.12 eV at most, and only a higher one for 25. It found one for 1 of the 2 that had none.", "In 14 random cases with no spin in the narrower cells, VASP's r²SCAN+rVV10 gave the saddles' heights over their two ends within 0.008 eV of this program's on average (1.0% of their mean size), and 0.04 eV at worst."], "outcome": "The top is a saddle that was converged on DFT's forces, with a negative curvature along its mode. DFT relaxations from its two sides gave the structures before and after it. Those could stop at 0.05 eV/Å, so either may be a shelf and no true minimum.", "top_above_the_reactants_eV": {"covered": {"rev-vdW-DF2": 1.26, "r²SCAN+rVV10": 1.28, "optB88-vdW": 1.2, "RPBE": 1.68, "range": "0.48 eV, 35% of their mean size (0.08 eV without RPBE)"}, "clean": {"rev-vdW-DF2": 0.52, "r²SCAN+rVV10": 0.4, "optB88-vdW": 0.61, "RPBE": 0.62}}, "top_above_the_free_molecule_eV": {"covered": {"rev-vdW-DF2": 0.87, "r²SCAN+rVV10": 0.83, "optB88-vdW": 0.65, "RPBE": 1.9, "range": "1.25 eV, 118% of their mean size (0.22 eV without RPBE)", "signs": "agree"}, "clean": {"rev-vdW-DF2": -0.83, "r²SCAN+rVV10": -1.23, "optB88-vdW": -0.83, "RPBE": 0.42}}, "rise_of_the_top_from_the_clean_face_eV": {"rev-vdW-DF2": 1.7, "r²SCAN+rVV10": 2.06, "optB88-vdW": 1.48, "RPBE": 1.48, "range": "0.58 eV, 35% of their mean size (0.58 eV without RPBE)", "signs": "agree"}, "rates": {"about": "By transition-state theory, at kT/h over the highest in free energy of the top and the two sides, with no tunnelling, diffusion or count of equivalent paths. Where two fragments meet, a constant is per site, and is to be multiplied by both coverages. The adsorbate's atoms vibrate harmonically on a rigid slab, with imaginary modes and those under 50 cm⁻¹ raised to that, which understates the entropy of what is loosely bound. They leave out the layer's own vibrations and the entropy of its arrangements. The products apart have no energy here, so no rise to them is counted.", "°C": [200, 300, 400], "forward": {"rev-vdW-DF2_zero_point_change_to_the_top_eV": -0.06, "rev-vdW-DF2_prefactor_over_the_top_at_300_°C_per_s": "1.6e+13", "log10_rate_constant_per_s": {"rev-vdW-DF2": [0.4, 2.7, 4.3], "r²SCAN+rVV10": [0.1, 2.5, 4.1], "optB88-vdW": [1.0, 3.2, 4.7], "RPBE": [-4.2, -1.1, 1.1], "range": [5.2, 4.3, 3.6], "range_without_RPBE": [0.9, 0.7, 0.6]}}, "from_the_gas": {"about": "Of an ideal gas that is trapped at every collision, and then either leaves or takes this step, on 15 sites a nm². It assumes a free way to where the path begins, which may be a ready hole in the layer, so the real chance may be orders of magnitude lower.", "collisions_per_site_and_s_at_10_Pa": [4800.0, 4400.0, 4000.0], "log10_chance_per_collision_if_the_way_in_is_free": {"rev-vdW-DF2": [-13.2, -11.4, -10.1], "r²SCAN+rVV10": [-12.7, -11.0, -9.7], "optB88-vdW": [-10.8, -9.5, -8.5], "RPBE": [-24.1, -20.4, -17.8], "range": [13.3, 10.9, 9.3], "range_without_RPBE": [2.4, 1.9, 1.6]}}}, "in_rev-vdW-DF2": {"apart": {"Pt(CH3)2(CO)2*": "it lies clear of the slab"}, "along_the_path": {"before": {"eV_against_the_top_on_the_structures_mesh": -1.18, "parting_Pt1–C12_Å": 1.93, "bonded": "it lies clear of the slab"}, "top": {"eV_against_the_top_on_the_structures_mesh": 0.0, "parting_Pt1–C12_Å": 2.49, "bonded": "it lies clear of the slab; Pt to a spectator's Cl"}, "after": {"eV_against_the_top_on_the_structures_mesh": -0.01, "parting_Pt1–C12_Å": 2.99, "bonded": "it lies clear of the slab; Pt to a spectator's Cl"}}, "at_the_top": {"bonds_to_the_slab_Å": "none, and the nearest contact is 3.07 Å", "own_bonds_Å": {"Pt1–C2": 2.07, "Pt1–C6": 2.07, "Pt1–C10": 1.92, "C10–O11": 1.15, "Pt1–C12": 2.49, "C12–O13": 1.15}, "bader_charge_e": -0.03, "bader_charges_e": {"Pt1": 0.43, "C2": -0.2, "C6": -0.07, "C10": 1.01, "O11": -1.11, "C12": 1.05, "O13": -1.14}, "work_function_eV": {"the_layer_alone": 5.52, "with_it": 5.66}, "wavenumbers_cm-1": "50i 15 22 29 38 49 57 66 82 91 109 129 141 174 228 277 425 451 489 545 562 778 797 823 868 1179 1221 1380 1404 1415 1423 2008 2036 2900 2951 2972 3018 3035 3058", "to_the_nearest_spectators_Å": ["Pt1–Cl(l) 2.58", "H3–Cl(l) 2.95", "H4–Cl(l) 3.09"], "structure_Å": "Pt1 0.00 0.00 3.31; C2 -0.73 1.54 2.14; H3 -1.20 2.34 2.72; H4 -1.49 1.12 1.45; H5 0.08 1.98 1.54; C6 -1.74 0.16 4.42; H7 -1.46 0.47 5.44; H8 -2.23 -0.82 4.46; H9 -2.41 0.90 3.97; C10 0.53 -1.55 4.32; O11 0.77 -2.51 4.89; C12 1.44 1.69 4.45; O13 0.98 2.45 5.16; Cl(l) 2.01 -0.19 1.69; Cl(l) -3.75 3.23 1.54; Cl(l) -3.94 -0.76 1.60"}}, "notes": ["Pt(CH3)2(CO)2* is bound differently on the clean face (Pt to 1 Si; C to 1 Si), so the two faces' values are of unlike states.", "The two faces' tops are bound in unlike ways, so their difference includes a change of path.", "In RPBE the reactant lies above the free molecule at this structure, so barriers and rates from that state mean little there."], "doubts": ["Some of these results are doubtful; see the notes after them."], "notes_on_the_results": {"doubts": ["Pt(CH3)2(CO)2*, with the layer, moves an atom of the slab by about 0.76 Å, so it doesn't simply lie on the face as that was cut.", "On PET-MAD 23 of 112 starts of Pt(CH3)2(CO)2* on the clean face broke up, so it may split as it lands. Its state is only the lowest that stayed whole."]}, "run_times": ["a search for a fragment's layers with the learned potential PET-MAD (120 atoms): 2,849 s on 16 vCPUs (AMD EPYC).", "anneals by molecular dynamics, and relaxations with a learned potential, and not DFT (105 atoms): 107 s on one shared H100.", "relaxations with a learned potential, and not DFT (105 atoms): 1 s on one shared H100.", "rev-vdW-DF2 relaxation of a slab in our DFT code, 2 runs (105 atoms): 108 to 110 s each on 16 vCPUs (AMD EPYC).", "rev-vdW-DF2 single point on a slab in our DFT code, with a search for lower electronic states, 4 runs (105 to 118 atoms): 89 to 600 s each on 16 vCPUs (AMD EPYC, Intel Xeon).", "a search for a fragment's poses with the learned potential PET-MAD (109 atoms): 2,418 s on 16 vCPUs (Intel Xeon).", "a search for a step's saddles with the learned potential PET-MAD, 2 runs (109 to 118 atoms): 2,084 to 2,257 s each on 16 vCPUs (AMD EPYC, Intel Xeon).", "a search for a fragment's poses among spectators with the learned potential PET-MAD (118 atoms): 2,182 s on 16 vCPUs (Intel Xeon).", "rev-vdW-DF2 search for a saddle and its ends in our DFT code, with the learned potential PET-MAD choosing the steps (118 atoms): 2,985 s on 16 vCPUs (Intel Xeon).", "r²SCAN+rVV10 single point on a slab in our DFT code, with a search for lower electronic states, 2 runs (105 to 118 atoms): 147 to 641 s each on 16 vCPUs (AMD EPYC, Intel Xeon).", "optB88-vdW single point on a slab in our DFT code, with a search for lower electronic states, 2 runs (105 to 118 atoms): 31 to 206 s each on 16 vCPUs (AMD EPYC, Intel Xeon).", "RPBE single point on a slab in our DFT code, with a search for lower electronic states, 2 runs (105 to 118 atoms): 33 to 61 s each on 16 vCPUs (AMD EPYC, Intel Xeon).", "rev-vdW-DF2 force constants of an adsorbate by finite differences in our DFT code, 3 runs (118 atoms): 931 to 3,040 s each on 16 vCPUs (Intel Xeon)."]}